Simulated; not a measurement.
{"formula": "BaIn", "space_group": "Cmcm", "property": "Seebeck coefficient against doping and temperature", "of": {"carriers": "holes"}, "method": {"name": "Boltzmann equation at a constant relaxation time, on r²SCAN's bands with spin–orbit coupling", "program": "The DFT code and BoltzTraP2 26.3.1", "known_error": "In our tests on six undoped semimetals at 300 K, it had the wrong sign in four, and missed the measured coefficients by 9 to 177 μV/K. In later tests with the DFT code on ScAs and WSi₂, whose bands overlap by over 1 eV, it had the right signs, and missed their small coefficients by up to 7 μV/K. Our only test on a doped crystal whose bands overlap by over 0.1 eV in r²SCAN was Cu₃SbSe₄, which is really a semiconductor, and there it missed measured coefficients by up to 340 μV/K."}, "notes": ["Each mass is that of one parabolic band with as many holes and the same conductivity or Seebeck coefficient. Those are of the holes alone, and count the undoped crystal's own among them. The Seebeck mass is null where no such band was found.", "The values without an axis are for grains of all orientations side by side.", "While one sign of carrier conducts, the coefficient depends on how the relaxation time changes with energy, and not on its length. The second set of values has scattering in proportion to the density of states, which in doped crystals missed measurements by more, nearly always falling short, and sometimes had the wrong sign. Among undoped semimetals it had the measured sign in CoSi, NbP, NbAs, TaAs and ScAs, but on r²SCAN's bands not in Fe₂VAl.", "Doping only moves the Fermi level in the static crystal's bands, which is crude at 10²¹ per cm³. Phonon drag and polarons are left out, and whether the crystal can be so doped or so heated isn't calculated."], "caution": "Some of these results are doubtful; see the notes after them.", "values": {"net_doping_per_cm3": [1e+18, 1e+19, 1e+20, 1e+21], "seebeck_coefficient_microvolt_per_K": {"300 K": [6, 6, 7, -3], "600 K": [-2, -2, -1, -1], "900 K": [-12, -12, -10, -2]}, "seebeck_coefficient_with_scattering_by_density_of_states_microvolt_per_K": {"300 K": [-8, -8, -7, 10], "600 K": [7, 7, 7, 4], "900 K": [12, 12, 11, -1]}, "seebeck_coefficient_by_axis_microvolt_per_K": {"a": {"300 K": [8, 8, 7, -12], "600 K": [-15, -14, -13, -10], "900 K": [-34, -34, -32, -14]}, "b": {"300 K": [12, 12, 12, -1], "600 K": [14, 14, 13, 5], "900 K": [12, 12, 12, 9]}, "c": {"300 K": [0, 0, 2, 2], "600 K": [-6, -6, -4, 0], "900 K": [-14, -14, -12, -4]}}, "conductivity_over_relaxation_time_1e18_per_ohm_m_s": {"300 K": [79, 79, 80, 83], "600 K": [81, 81, 81, 82], "900 K": [84, 84, 84, 83]}, "conductivity_over_relaxation_time_by_axis_1e18_per_ohm_m_s": {"a": {"300 K": [69, 69, 70, 64], "600 K": [71, 71, 71, 66], "900 K": [76, 76, 75, 68]}, "b": {"300 K": [77, 77, 78, 85], "600 K": [77, 77, 78, 84], "900 K": [77, 77, 78, 83]}, "c": {"300 K": [92, 92, 93, 99], "600 K": [96, 96, 96, 97], "900 K": [100, 100, 99, 97]}}, "undoped_seebeck_coefficient_microvolt_per_K": {"300 K": 6, "600 K": -2, "900 K": -12}, "undoped_seebeck_coefficient_with_scattering_by_density_of_states_microvolt_per_K": {"300 K": -8, "600 K": 7, "900 K": 12}, "undoped_seebeck_coefficient_by_axis_microvolt_per_K": {"a": {"300 K": 8, "600 K": -15, "900 K": -34}, "b": {"300 K": 12, "600 K": 14, "900 K": 12}, "c": {"300 K": 0, "600 K": -6, "900 K": -14}}, "undoped_conductivity_over_relaxation_time_1e18_per_ohm_m_s": {"300 K": 79, "600 K": 81, "900 K": 84}, "undoped_conductivity_over_relaxation_time_by_axis_1e18_per_ohm_m_s": {"a": {"300 K": 69, "600 K": 71, "900 K": 76}, "b": {"300 K": 77, "600 K": 77, "900 K": 77}, "c": {"300 K": 92, "600 K": 96, "900 K": 100}}, "undoped_carriers_of_each_sign_per_cm3": {"300 K": 4.6e+20, "600 K": 5.4e+20, "900 K": 6.7e+20}, "fermi_level_below_the_valence_band_top_eV": {"300 K": [0.26, 0.27, 0.28, 0.39], "600 K": [0.26, 0.27, 0.28, 0.39], "900 K": [0.27, 0.27, 0.28, 0.4]}, "conductivity_mass_in_electron_masses": {"300 K": [0.33, 0.33, 0.35, 0.64], "600 K": [0.4, 0.41, 0.42, 0.67], "900 K": [0.51, 0.51, 0.52, 0.73]}, "seebeck_mass_in_electron_masses": {"300 K": [0.88, 0.88, 0.85, null], "600 K": [0.74, 0.74, 0.72, 0.41], "900 K": [0.69, 0.69, 0.68, 0.55]}, "highest_power_factor_over_relaxation_time_1e10_W_per_m_K2_s": {"300 K": 0.34, "600 K": 0.0018}, "doping_at_that_power_factor_per_cm3": {"300 K": 1e+20, "600 K": 4e+20}, "seebeck_coefficient_at_that_power_factor_microvolt_per_K": {"300 K": 7, "600 K": 0}, "overlap_of_these_bands_eV": 1.05}, "structure": {"cell": {"a": 8.243, "b": 12.696, "c": 5.579}, "sites": [["Ba", "4c", 0, 0.1263, 0.25], ["Ba", "4c", 0, 0.678, 0.25], ["In", "8g", 0.198, 0.4233, 0.25]], "relaxed_in": "r²SCAN", "starting_structure": "a calculated one from the Materials Project"}, "ground_state": {"method": "r²SCAN", "program": "dft", "energy_above_hull_meV_per_atom": 0, "magnetic_order": "none"}, "notes_on_the_results": {"notes": ["The undoped crystal's own electrons and holes change the coefficient by 10 μV/K or more up to 10²¹ per cm³ at 300 K, up to 10²¹ at 600 K and up to 10²¹ at 900 K, and the second set's often at heavier doping and lower temperature too. Those values, of which some even have their sign reversed, hang on the overlap, and on giving electrons and holes the same relaxation time. r²SCAN can close a real gap. HSE06 gives these bands no gap.", "The bands have an overlap of 1.05 eV, against an overlap of 1.05 eV without spin–orbit coupling. A narrow gap or an overlap can change much with the method, and these results with it.", "Within 0.3 eV of their top, the valence bands have maxima at a point near k = (0.2, 0.3, 0) (4 valleys) and at a point near k = (0, 0.33, 0) (2 valleys, 0.01 eV lower). Here k is in the reciprocal axes of the conventional cell. Valleys with a barrier of under 15 meV between them count as one.", "BoltzTraP2 interpolated the bands from 761 k-points that symmetry leaves distinct, and misses further points in and around the overlap by about 3 meV.", "If the real crystal has a gap, even HSE06 may leave it too narrow or closed, since the structure was relaxed without one, which can move the bonds that set it.", "The undoped values hang on the overlap, and the coefficient above all on the assumption that electrons and holes have the same relaxation time. At 300, 600 and 900 K the two sets disagree even in its sign, so the bands alone don't settle it.", "The highest power factor is sought among the dopings of 10¹⁷ to 10²¹ per cm³ that give the coefficient the carriers' own sign, and leave the Fermi level within 0.5 eV of the overlap. At 900 K there is no such doping. At 300 and 600 K its coefficient is under 100 μV/K in size, so the carriers' own conduction of heat would leave a poor thermoelectric."]}, "run_times": {"this_property": ["r²SCAN+SOC single point with band energies, 4 runs (8 atoms, 192 k-points): from 26 s (bands at 36 k-points) to 67 s (bands at 256 k-points) on 16 vCPUs (AMD EPYC), summing to 3.7 min.", "BoltzTraP2, band interpolation and Boltzmann transport (8 atoms, 13 bands, 761 irreducible k-points): 33 s on 4 vCPUs (AMD EPYC).", "BoltzTraP2, band interpolation and search for valleys (8 atoms, 13 bands, 761 irreducible k-points): 24 s on 4 vCPUs (AMD EPYC).", "Together these used 64 vCPU-minutes."]}}